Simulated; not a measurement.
{"material": "NiRhAs", "space_group": "P4/nmm (129)", "method": "Plane-wave PAW DFT in our DFT code, on a perfect, fully ordered crystal, which may really be disordered, or stable only at another pressure or temperature. The main method, r²SCAN, relaxed it at 0 K within its space group, and searched its primitive cell for a lower electronic or magnetic state. Its Fermi surface is in r²SCAN, PBEsol, LAK (the meta-GGA of Lebeda, Aschebrock and Kümmel), HSE06 and r²SCAN with spin–orbit coupling, all from that structure and any moments, with no further search. Spin–orbit coupling is left out unless it's named. The interpolated bands were cut into sheets at a row of energies, for a thermal mean at 295 K, and Chambers's formula was summed over the electrons' semiclassical orbits on them, without magnetic breakdown. Except in any section on phonons, the scattering isn't calculated. Every state is assumed to have either the same mean free path λ or the same relaxation time, whose size then cancels from the weak-field Hall coefficient.", "definitions": "The Hall tensor R is that of E = (R B) × J, and is negative for electrons. Its mean is a third of its trace. The Hall density is 1/|eR|, from that mean, and counts the carriers only for a single round pocket. ρλ is the resistivity times an equal path, and its mean is that of the mean conductivity. The Hall mobility is the size of the mean R over the mean resistivity, so in an anisotropic metal it mixes directions. It's left out where the anisotropy is extreme, or puts it above the mobility for every choice of axes. The ballistic conductance is per area of the named plane. x lies along a, y in the plane of a and b, and z at right angles to both.", "tests": "Our tests, as shares of a Hall tensor's largest component (or of 0.5e-10 m³/C, if that is more), for assumed scattering: in the main method, finer meshes and sheets moved about 4,000 metals' tensors at 0 K by a median 0.3%, about one in 100 by over 10%, and the worst by 56%. Our own sum over the triangles stands in for the orbits where the usual sheets failed, where ρλ differs over tenfold between directions, or where the tensors at 0 and 295 K lie very far apart. In PBEsol, VASP with BoltzTraP2 repeated 131 cells of up to 8 atoms within a median 2.5% for equal paths and 5% for equal times, though a tenth were over about 20% off, and the worst 73%. The finer settings moved the mean transverse magnetoresistance at 100 T nm by a median 0.3% of itself and up to 20%, where it's over 0.001%. HSE06's k-mesh is twice as coarse as the others', and neither it nor the phonons' meshes were tested.", "lab_check": "Our Hall coefficients missed their lab check, which was fixed beforehand for equal paths. In 15 nonmagnetic compounds at room temperature, two of them silicides and none an aluminide, the main method's differed from the measured ones by a median 59%, with one sign wrong, and 5 of 14 elements' signs were wrong too. For equal times the compounds' differed by 57%, with no sign wrong. With the phonons' own scattering they differed by 39%, with no sign wrong, in the 14 that gave a value. Most of the measurements are of films or were read off figures, and three doubtful ones were left out. Other studies of three of our worst misses, which we looked for only afterwards, differ from those used by up to tenfold and lie nearer to ours, so these figures may overstate our errors up to twofold.", "doubts": ["Some of these results are doubtful; see the notes after them."], "with_the_phonons'_scattering": "Its phonons weren't calculated, so its stability is unchecked too.", "Hall_coefficient_at_295_K_for_assumed_scattering_1e-10_m3_C": {"r²SCAN": {"equal_mean_free_paths": {"field along a": -4.2, "field along c": 0.764, "mean": -2.54}, "equal_relaxation_times": {"field along a": -3.83, "field along c": 2.28, "mean": -1.8}}, "PBEsol": {"equal_mean_free_paths": {"field along a": -3.99, "field along c": 1.04, "mean": -2.31}, "equal_relaxation_times": {"field along a": -3.6, "field along c": 2.1, "mean": -1.7}}, "LAK": {"equal_mean_free_paths": {"field along a": -4.41, "field along c": 0.843, "mean": -2.66}, "equal_relaxation_times": {"field along a": -3.85, "field along c": 2.6, "mean": -1.7}}, "HSE06": {"equal_mean_free_paths": {"field along a": -5.06, "field along c": 0.658, "mean": -3.16}, "equal_relaxation_times": {"field along a": -2.03, "field along c": 3.54, "mean": -0.174}}, "r²SCAN with spin–orbit coupling": {"equal_mean_free_paths": {"field along a": -4.26, "field along c": 0.767, "mean": -2.59}, "equal_relaxation_times": {"field along a": -3.76, "field along c": 2.38, "mean": -1.71}}}, "its_mean_for_equal_paths": {"sign": "All 5 methods with a value have it negative, though they share that assumption.", "range_across_methods_1e-10_m3_C": 0.85, "as_percent_of_their_mean_size": 32.0}, "from_that_mean": {"r²SCAN": {"sign": "as of electrons", "Hall_density_1e22_per_cm3": 2.45, "Hall_density_per_atom": 0.321, "Hall_mobility_for_each_nm_of_path_cm2_V_s": 0.871}, "PBEsol": {"sign": "as of electrons", "Hall_density_1e22_per_cm3": 2.7, "Hall_density_per_atom": 0.353, "Hall_mobility_for_each_nm_of_path_cm2_V_s": 0.796}, "LAK": {"sign": "as of electrons", "Hall_density_1e22_per_cm3": 2.34, "Hall_density_per_atom": 0.307, "Hall_mobility_for_each_nm_of_path_cm2_V_s": 0.907}, "HSE06": {"sign": "as of electrons", "Hall_density_1e22_per_cm3": 1.98, "Hall_density_per_atom": 0.259, "Hall_mobility_for_each_nm_of_path_cm2_V_s": 1.03}, "r²SCAN with spin–orbit coupling": {"sign": "as of electrons", "Hall_density_1e22_per_cm3": 2.41, "Hall_density_per_atom": 0.316, "Hall_mobility_for_each_nm_of_path_cm2_V_s": 0.878}}, "by_band_in_r²SCAN_for_equal_paths": {"about": "The bands near the Fermi level, upwards in energy, but for those with next to no part. Two that a screw axis sticks together on a face of the zone count as one.", "bands": [{"percent_of_the_conductivity": 43.3, "part_of_the_mean_Hall_coefficient_1e-10_m3_C": 6.6}, {"percent_of_the_conductivity": 56.7, "part_of_the_mean_Hall_coefficient_1e-10_m3_C": -9.14}]}, "magnetoresistance": {"about": "The rise of the resistivity in a field, in % and to no finer than 0.001, for equal paths. It depends only on the field times the path. A mean is over fields and currents along x, y and z. These values have no lab check.", "transverse_mean": {"r²SCAN": {"100 T nm": 1.2, "1000 T nm": 42.0}, "PBEsol": {"100 T nm": 1.2, "1000 T nm": 42.0}, "LAK": {"100 T nm": 1.2, "1000 T nm": 42.0}, "HSE06": {"100 T nm": 1.2, "1000 T nm": 42.0}, "r²SCAN with spin–orbit coupling": {"100 T nm": 1.1, "1000 T nm": 42.0}}, "longitudinal_mean": {"r²SCAN": {"100 T nm": 1.2, "1000 T nm": 28.0}, "PBEsol": {"100 T nm": 1.1, "1000 T nm": 29.0}, "LAK": {"100 T nm": 1.3, "1000 T nm": 28.0}, "HSE06": {"100 T nm": 1.3, "1000 T nm": 27.0}, "r²SCAN with spin–orbit coupling": {"100 T nm": 1.0, "1000 T nm": 28.0}}, "in_r²SCAN_at_100_T_nm": {"field along x": {"current along x": 1.7, "current along y": 2.0, "current along z": 0.69}, "field along y": {"current along x": 2.0, "current along y": 1.7, "current along z": 0.69}, "field along z": {"current along x": 1.0, "current along y": 1.0, "current along z": 0.24}}}, "Fermi_surface": {"r²SCAN": {"rho_lambda_1e-16_ohm_m2": {"along a": 26.0, "along c": 38.6, "mean": 29.2}, "mean_speed_1e5_m_s": 6.52, "ballistic_conductance_1e15_S_m2": {"(001)": 0.217, "(100)": 0.289, "(110)": 0.261, "(101)": 0.268, "(111)": 0.257}}, "PBEsol": {"rho_lambda_1e-16_ohm_m2": {"along a": 25.9, "along c": 38.3, "mean": 29.0}, "mean_speed_1e5_m_s": 6.2, "ballistic_conductance_1e15_S_m2": {"(001)": 0.217, "(100)": 0.29, "(110)": 0.263, "(101)": 0.27, "(111)": 0.258}}, "LAK": {"rho_lambda_1e-16_ohm_m2": {"along a": 26.3, "along c": 38.2, "mean": 29.4}, "mean_speed_1e5_m_s": 6.55, "ballistic_conductance_1e15_S_m2": {"(001)": 0.218, "(100)": 0.287, "(110)": 0.26, "(101)": 0.266, "(111)": 0.256}}, "HSE06": {"rho_lambda_1e-16_ohm_m2": {"along a": 27.7, "along c": 39.3, "mean": 30.7}, "mean_speed_1e5_m_s": 8.25, "ballistic_conductance_1e15_S_m2": {"(001)": 0.211, "(100)": 0.272, "(110)": 0.25, "(101)": 0.252, "(111)": 0.244}}, "r²SCAN with spin–orbit coupling": {"rho_lambda_1e-16_ohm_m2": {"along a": 26.6, "along c": 37.7, "mean": 29.5}, "mean_speed_1e5_m_s": 6.39, "ballistic_conductance_1e15_S_m2": {"(001)": 0.217, "(100)": 0.283, "(110)": 0.256, "(101)": 0.266, "(111)": 0.254}}}, "at_0_K": {"Hall_coefficient_1e-10_m3_C": {"r²SCAN": {"equal_mean_free_paths": {"field along a": -4.22, "field along c": 0.728, "mean": -2.57}, "equal_relaxation_times": {"field along a": -3.85, "field along c": 2.26, "mean": -1.81}}}, "largest_change_of_a_component_with_finer_meshes_and_sheets_in_r²SCAN": {"equal_mean_free_paths": {"1e-10_m3_C": 0.003, "percent_of_the_largest_component": 0.1}, "equal_relaxation_times": {"1e-10_m3_C": 0.003, "percent_of_the_largest_component": 0.1}}}, "copper_calculated_likewise": {"Hall_coefficient_at_295_K_1e-10_m3_C": {"with_the_phonons'_scattering": {"r²SCAN": -0.399, "PBEsol": -0.389, "RPBE": -0.477}, "equal_mean_free_paths": {"r²SCAN": -0.357, "PBEsol": -0.358, "LAK": -0.35, "HSE06": -0.375}, "equal_relaxation_times": {"r²SCAN": -0.452, "PBEsol": -0.453, "LAK": -0.444, "HSE06": -0.472}}, "transverse_magnetoresistance_at_100_T_nm_percent": {"r²SCAN": 0.027, "PBEsol": 0.027, "LAK": 0.027, "HSE06": 0.028}}, "structure_in_r²SCAN": {"conventional_cell": {"lengths_A": [3.5844, 3.5844, 6.109], "angles_deg": [90.0, 90.0, 90.0]}, "primitive_vectors_A": [[3.5844, 0.0, 0.0], [0.0, 3.5844, 0.0], [0.0, 0.0, 6.109]], "fractional_sites": [["Ni", 0.0, 0.0, 0.0], ["Ni", 0.5, 0.5, 0.0], ["Rh", 0.5, 0.0, 0.3618], ["Rh", 0.0, 0.5, 0.6382], ["As", 0.5, 0.0, 0.7492], ["As", 0.0, 0.5, 0.2508]]}, "notes_on_the_results": {"doubts": ["In r²SCAN its bands' parts of the mean Hall coefficient for equal paths nearly cancel, so unequal scattering could change even its sign."]}, "run_times": ["r²SCAN relaxation of the crystal, with a search for lower electronic states, in our DFT code (6 atoms): 124 s on 32 vCPUs (Intel Xeon).", "r²SCAN Fermi sheets at 295 K, with their orbits in a magnetic field, in our DFT code (6 atoms): 101 s on 16 vCPUs (Intel Xeon).", "r²SCAN Fermi sheets at 0 K, with their orbits in a magnetic field, in our DFT code, 2 runs (6 atoms): 19 to 34 s each on 16 vCPUs (Intel Xeon).", "PBEsol Fermi sheets at 295 K, with their orbits in a magnetic field, in our DFT code (6 atoms): 53 s on 16 vCPUs (Intel Xeon).", "LAK Fermi sheets at 295 K, with their orbits in a magnetic field, in our DFT code (6 atoms): 101 s on 16 vCPUs (Intel Xeon).", "HSE06 Fermi sheets at 295 K, with their orbits in a magnetic field, in our DFT code (6 atoms): 139 s on 16 vCPUs (Intel Xeon).", "r²SCAN with spin–orbit coupling Fermi sheets at 295 K, with their orbits in a magnetic field, in our DFT code (6 atoms): 67 s on 16 vCPUs (AMD EPYC)."]}